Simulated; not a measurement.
{"formula": "Sc2AgSn", "space_group": "P4/mmm", "property": "altermagnetism and spin splitting", "method": {"name": "r²SCAN", "program": "dft", "known_error": "Its classing of a given order agreed with a second analysis for all 137 antiferromagnets in our tests, so it is as sure as the calculated order and structure."}, "notes": ["The values leave out spin–orbit coupling.", "The remaining notes are on the crystal's structure and ground state.", "r²SCAN can give a metal moments that are too large, or that the real one lacks, and can choose the wrong order."], "caution": "The crystal's structure or ground state is in some doubt; see the notes after the results.", "structure": {"cell": {"a": 4.609, "c": 4.001}, "sites": [["Sc", "2e", 0, 0.5, 0.5], ["Ag", "1a", 0, 0, 0], ["Sn", "1c", 0.5, 0.5, 0]], "relaxed_in": "r²SCAN", "starting_structure": "a calculated one from the Alexandria database"}, "values": {"is_altermagnet": false, "largest_spin_moment_within_a_sphere_μB": 0.3}, "ground_state": {"method": "r²SCAN", "program": "dft", "energy_above_hull_meV_per_atom": 86, "magnetic_order": "antiferromagnetic", "kind_of_order_is_decided_in_this_method": false}, "notes_on_the_results": {"notes": ["In the calculated order, spins are parallel out to 3.26 Å, and opposed in all of the Sc–Sc pairs at 4.00 Å and in none at 4.61 Å. The real crystal's pattern can be another.", "It isn't an altermagnet, since a translation takes one spin's atoms to the other's, which makes the two spins' bands the same at every k-point. None of the orders that were searched is one.", "The remaining notes are on the crystal's structure and ground state.", "The magnetic order is undecided, since the lowest states are too close to rank with confidence."]}}